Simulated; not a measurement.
{"material": "amorphous Zr₀.₉Si₀.₁O₂ on GaP", "family": "amorphous insulators on silicon, germanium and other cubic channels", "design": {"channel": "GaP", "host": "Zr", "guest": "Si", "share": 0.1, "nitrogen": 0}, "what": "one periodic stack of amorphous Zr₀.₉Si₀.₁O₂ and GaP(001), with two interfaces", "formula": "Ga48Zr35O90P40Si4", "method": "A stack is periodic, with two abrupt interfaces on GaP(001), and has no native oxide, interlayer, hydrogen or fixed charge. Both of the channel's faces end in Ga. The insulator has just enough extra anions to take the electrons of the faces' cut bonds. The insulator was melted and quenched between the faces by the learned potential PET-MAD, with every mass set to 25 u, under restraints that keep the channel whole, its back bonds free of anions, the anions apart and the film unpolarised. Then r²SCAN relaxed it for up to about eight steps at one k-point, with the channel's inner planes held, and lined up the two sides by the potentials at their atoms. The insulator's edges are medians over 6 cells of the glass alone, which PET-MAD quenched and r²SCAN relaxed. They are from PBE0 with 1/ε∞ of exact exchange, in one snapshot of PET-MAD's zero-point and 300 K vibrations. The channel's edges are HSE06's at r²SCAN's lattice, with the valence edge raised as spin–orbit coupling raises r²SCAN's. The code is our DFT code, but for the channel's lattice and spin–orbit shift and the glass's ε∞, which are VASP's.", "check_against_measurements": {"summary": "This method failed its check, against internal photoemission from one group on 12 channels and photoemission from seven groups on silicon. Between channels, a change in the insulator's conduction edge over the channel's valence edge was 0.68 eV off (root mean square), where 0.5 was allowed and predicting no change gives 0.70. A change of insulator was 0.69 eV off for electrons, against 0.64, and 0.87 for holes, against 0.92. Without silica, both were about twice as far off as predicting no change. Against internal photoemission, the conduction edges of insulators other than silica lay 0.5 eV too low on silicon, on average, and 0.5 eV too high on germanium. Barriers for holes were 0.7 eV too high on average, and Al₂O₃'s and HfO₂'s on silicon 0.9 to 2.3 eV too high. Nine of the alloy channels weren't compared, SiGe among them. The channel's gap, which the barrier for electrons subtracts, is unchecked, as are the density, the permittivity and the bonds.", "properties": {}}, "caveats": ["The potential feels no long-range field, and it sets where the ions near the interface end up, and so the interface's dipole. Melting eight pairs again in r²SCAN moved their mean barriers by up to 0.7 eV, and the standard errors leave that out.", "A stack has a gap if r²SCAN gives it over 0.3 eV at its one k-point. The others are averaged in, and the mean is unsound if they are the majority.", "By our own rule, a cell is partly crystallised if its cations' strongest Bragg peak is over half a perfect crystal's. Glassy ones have 0.15 to 0.4 of it, and some lie between.", "The hybrid's gaps of these glasses can miss those of real films by about 2 eV either way. Silica's is 9.9 eV against a measured 8.9 (Afanas'ev and Stesmans, 2000)."], "this_stack": {"electron_barrier_ev": 1.196, "hole_barrier_ev": 2.265, "r2scan_gap_at_one_k_point_ev": 2.209}, "mean_of_all_stacks": {"electron_barrier_ev": 1.093, "hole_barrier_ev": 2.37, "percent_with_a_gap": 100.0}, "partly_crystallised": false, "strongest_bragg_peak_of_the_cations": 0.295, "mean_atom_of_the_channel_faces": {"bonds_to_insulator_anions": 1.938, "bonds_to_insulator_cations": 0.0, "bonds_along_the_face": 0.0, "share_with_under_four_bonds": 0.062}, "largest_force_left_ev_angstrom": 0.044, "quench_ps": 14.1, "structure_from_learned_potential": {"lattice_angstrom": [[10.9, 0.0, 0.0], [0.0, 10.9, 0.0], [0.0, 0.0, 29.963]], "sites_fractional": [["Ga", 0.9913, 0.9697, 0.4604], ["Ga", 0.2743, 0.2691, 0.4428], ["Ga", 0.9844, 0.4856, 0.4592], ["Ga", 0.2799, 0.7779, 0.4465], ["Ga", 0.5029, 0.9985, 0.4468], ["Ga", 0.7012, 0.223, 0.4595], ["Ga", 0.4584, 0.4787, 0.4682], ["Ga", 0.7754, 0.7591, 0.4566], ["P", 0.1131, 0.3699, 0.4098], ["P", 0.3764, 0.1231, 0.4033], ["P", 0.1243, 0.8768, 0.4075], ["P", 0.3793, 0.6173, 0.4124], ["P", 0.6153, 0.3812, 0.4146], ["P", 0.8706, 0.1236, 0.4183], ["P", 0.6329, 0.8663, 0.4092], ["P", 0.883, 0.6208, 0.4099], ["Ga", 0.9898, 0.2416, 0.3657], ["Ga", 0.2461, 0.9993, 0.3617], ["Ga", 0.0021, 0.7475, 0.3637], ["Ga", 0.2466, 0.4999, 0.3649], ["Ga", 0.5045, 0.2568, 0.3631], ["Ga", 0.753, 0.0007, 0.3664], ["Ga", 0.504, 0.7465, 0.3648], ["Ga", 0.7484, 0.4983, 0.3663], ["P", 0.125, 0.125, 0.3183], ["P", 0.375, 0.375, 0.3183], ["P", 0.125, 0.625, 0.3183], ["P", 0.375, 0.875, 0.3183], ["P", 0.625, 0.125, 0.3183], ["P", 0.875, 0.375, 0.3183], ["P", 0.625, 0.625, 0.3183], ["P", 0.875, 0.875, 0.3183], ["Ga", 0.0, 0.0, 0.2728], ["Ga", 0.25, 0.25, 0.2728], ["Ga", 0.0, 0.5, 0.2728], ["Ga", 0.25, 0.75, 0.2728], ["Ga", 0.5, 0.0, 0.2728], ["Ga", 0.75, 0.25, 0.2728], ["Ga", 0.5, 0.5, 0.2728], ["Ga", 0.75, 0.75, 0.2728], ["P", 0.125, 0.375, 0.2274], ["P", 0.375, 0.125, 0.2274], ["P", 0.125, 0.875, 0.2274], ["P", 0.375, 0.625, 0.2274], ["P", 0.625, 0.375, 0.2274], ["P", 0.875, 0.125, 0.2274], ["P", 0.625, 0.875, 0.2274], ["P", 0.875, 0.625, 0.2274], ["Ga", 0.0, 0.25, 0.1819], ["Ga", 0.25, 0.0, 0.1819], ["Ga", 0.0, 0.75, 0.1819], ["Ga", 0.25, 0.5, 0.1819], ["Ga", 0.5, 0.25, 0.1819], ["Ga", 0.75, 0.0, 0.1819], ["Ga", 0.5, 0.75, 0.1819], ["Ga", 0.75, 0.5, 0.1819], ["P", 0.125, 0.125, 0.1364], ["P", 0.375, 0.375, 0.1364], ["P", 0.125, 0.625, 0.1364], ["P", 0.375, 0.875, 0.1364], ["P", 0.625, 0.125, 0.1364], ["P", 0.875, 0.375, 0.1364], ["P", 0.625, 0.625, 0.1364], ["P", 0.875, 0.875, 0.1364], ["Ga", 0.0045, 0.9932, 0.0898], ["Ga", 0.2507, 0.2522, 0.0904], ["Ga", 0.0068, 0.4962, 0.0905], ["Ga", 0.2494, 0.7529, 0.0891], ["Ga", 0.4991, 0.0022, 0.0909], ["Ga", 0.756, 0.2435, 0.0901], ["Ga", 0.5047, 0.4982, 0.0918], ["Ga", 0.7494, 0.753, 0.0898], ["P", 0.1272, 0.369, 0.0431], ["P", 0.3789, 0.131, 0.043], ["P", 0.1258, 0.8769, 0.0379], ["P", 0.3857, 0.6288, 0.0478], ["P", 0.6324, 0.3759, 0.0463], ["P", 0.8795, 0.1108, 0.0446], ["P", 0.6246, 0.8827, 0.0451], ["P", 0.887, 0.6314, 0.0451], ["Ga", 0.9983, 0.2327, 0.9969], ["Ga", 0.2388, 0.027, 0.9974], ["Ga", 0.0195, 0.7237, 0.9926], ["Ga", 0.2558, 0.5085, 0.0065], ["Ga", 0.5202, 0.2414, 0.9993], ["Ga", 0.7405, 0.0059, 0.9961], ["Ga", 0.5112, 0.7499, 0.0013], ["Ga", 0.7865, 0.4831, 0.006], ["Zr", 0.4097, 0.4129, 0.8972], ["Zr", 0.2622, 0.0631, 0.659], ["O", 0.7123, 0.7574, 0.7165], ["O", 0.1036, 0.4118, 0.6878], ["O", 0.0539, 0.6684, 0.8327], ["O", 0.0828, 0.496, 0.5943], ["O", 0.4887, 0.7309, 0.7378], ["O", 0.4937, 0.6703, 0.6408], ["O", 0.4812, 0.1851, 0.8089], ["O", 0.5672, 0.4499, 0.6611], ["Zr", 0.6522, 0.1368, 0.8349], ["Zr", 0.1299, 0.3739, 0.8423], ["O", 0.4469, 0.9461, 0.7693], ["Zr", 0.7353, 0.2841, 0.939], ["O", 0.8939, 0.0883, 0.6954], ["O", 0.1321, 0.1819, 0.6384], ["Zr", 0.3991, 0.8666, 0.8916], ["O", 0.6351, 0.6426, 0.9838], ["O", 0.5933, 0.1039, 0.4807], ["O", 0.9331, 0.5778, 0.7454], ["O", 0.8775, 0.4183, 0.5033], ["Si", 0.463, 0.8174, 0.6284], ["O", 0.7084, 0.2834, 0.7849], ["O", 0.4621, 0.7404, 0.8506], ["O", 0.2412, 0.9971, 0.7341], ["O", 0.0352, 0.6842, 0.653], ["O", 0.0838, 0.1919, 0.7302], ["Zr", 0.4566, 0.5059, 0.6007], ["O", 0.8339, 0.3356, 0.7091], ["O", 0.3886, 0.4134, 0.7357], ["O", 0.665, 0.0738, 0.578], ["Zr", 0.722, 0.003, 0.6362], ["O", 0.0473, 0.9969, 0.8951], ["O", 0.6746, 0.787, 0.8122], ["O", 0.2927, 0.6034, 0.5934], ["O", 0.213, 0.7906, 0.7873], ["O", 0.3093, 0.0019, 0.941], ["Zr", 0.218, 0.336, 0.7375], ["O", 0.7503, 0.4866, 0.9405], ["O", 0.2242, 0.7805, 0.89], ["O", 0.7187, 0.695, 0.8973], ["O", 0.3587, 0.3517, 0.4831], ["Zr", 0.8319, 0.4374, 0.7763], ["O", 0.7107, 0.0409, 0.7802], ["O", 0.6664, 0.2982, 0.5148], ["O", 0.2823, 0.2732, 0.8863], ["O", 0.5555, 0.242, 0.7212], ["Zr", 0.1808, 0.5488, 0.6517], ["O", 0.769, 0.9219, 0.9445], ["O", 0.505, 0.5188, 0.5275], ["Zr", 0.9919, 0.3756, 0.5579], ["O", 0.6892, 0.2104, 0.6534], ["O", 0.1825, 0.9982, 0.5851], ["O", 0.2276, 0.6564, 0.7107], ["Zr", 0.9976, 0.2449, 0.6739], ["O", 0.3082, 0.4908, 0.9473], ["O", 0.888, 0.1665, 0.9343], ["O", 0.8818, 0.8635, 0.4817], ["O", 0.877, 0.3491, 0.984], ["Zr", 0.0197, 0.8662, 0.6184], ["Zr", 0.4608, 0.2751, 0.6629], ["Si", 0.6539, 0.6, 0.9336], ["O", 0.9868, 0.6981, 0.9319], ["O", 0.5204, 0.319, 0.9437], ["Si", 0.9451, 0.1092, 0.8888], ["O", 0.7259, 0.49, 0.5872], ["O", 0.9502, 0.0199, 0.5838], ["O", 0.5961, 0.8778, 0.6273], ["Zr", 0.5979, 0.6118, 0.7013], ["O", 0.5808, 0.9861, 0.8695], ["O", 0.1101, 0.941, 0.67], ["Zr", 0.3259, 0.0799, 0.7918], ["O", 0.9064, 0.3244, 0.6156], ["O", 0.3344, 0.4252, 0.6441], ["O", 0.8523, 0.8565, 0.6462], ["O", 0.1563, 0.6283, 0.9816], ["O", 0.0693, 0.2166, 0.547], ["O", 0.3677, 0.8744, 0.6662], ["O", 0.8278, 0.0576, 0.8605], ["Zr", 0.042, 0.9952, 0.7339], ["Zr", 0.5205, 0.359, 0.7755], ["O", 0.3821, 0.9006, 0.4707], ["O", 0.9901, 0.811, 0.7378], ["Zr", 0.3259, 0.8164, 0.7331], ["Zr", 0.743, 0.8879, 0.8818], ["Zr", 0.3042, 0.9282, 0.5354], ["O", 0.0926, 0.5012, 0.5065], ["O", 0.1656, 0.4753, 0.7816], ["Zr", 0.8857, 0.7077, 0.694], ["O", 0.4646, 0.8002, 0.9462], ["O", 0.1012, 0.0089, 0.5073], ["Zr", 0.1608, 0.6311, 0.5469], ["O", 0.7815, 0.5443, 0.8324], ["O", 0.0472, 0.2115, 0.8721], ["O", 0.2844, 0.0047, 0.8518], ["O", 0.0355, 0.4889, 0.8895], ["O", 0.4929, 0.4506, 0.8337], ["O", 0.6536, 0.146, 0.9768], ["O", 0.262, 0.5035, 0.8651], ["Zr", 0.5443, 0.1743, 0.5497], ["O", 0.505, 0.3257, 0.5907], ["O", 0.1337, 0.1499, 0.9694], ["O", 0.7013, 0.2705, 0.8765], ["Zr", 0.0912, 0.8604, 0.8439], ["Zr", 0.6974, 0.4864, 0.5238], ["Zr", 0.6228, 0.8821, 0.757], ["Zr", 0.9068, 0.6292, 0.8743], ["Zr", 0.7259, 0.1678, 0.7248], ["O", 0.6559, 0.0025, 0.7], ["Zr", 0.1032, 0.6442, 0.766], ["O", 0.4177, 0.1211, 0.6289], ["O", 0.6292, 0.5191, 0.7616], ["O", 0.9052, 0.818, 0.858], ["Zr", 0.174, 0.6066, 0.9124], ["O", 0.5415, 0.557, 0.9033], ["O", 0.2425, 0.748, 0.5052], ["Si", 0.0694, 0.0699, 0.557], ["O", 0.0573, 0.762, 0.5661], ["O", 0.9656, 0.3697, 0.8083], ["O", 0.0652, 0.9946, 0.7998], ["O", 0.3928, 0.0806, 0.5324], ["Zr", 0.7472, 0.3916, 0.6455], ["O", 0.7169, 0.6439, 0.4946], ["O", 0.7703, 0.5626, 0.6758], ["O", 0.3183, 0.2033, 0.7011], ["Zr", 0.2038, 0.1171, 0.9043], ["O", 0.397, 0.8353, 0.5803], ["O", 0.2365, 0.2461, 0.7976], ["Zr", 0.595, 0.6232, 0.8347]]}, "structure_after_r2scan": {"lattice_angstrom": [[10.9, 0.0, 0.0], [0.0, 10.9, 0.0], [0.0, 0.0, 29.963]], "sites_fractional": [["Ga", 0.9879, 0.9682, 0.4605], ["Ga", 0.2696, 0.2667, 0.4442], ["Ga", 0.9794, 0.4877, 0.4604], ["Ga", 0.2792, 0.7784, 0.446], ["Ga", 0.5002, 0.0004, 0.4481], ["Ga", 0.6986, 0.2252, 0.4609], ["Ga", 0.4544, 0.4773, 0.4667], ["Ga", 0.7707, 0.7605, 0.4571], ["P", 0.1099, 0.3703, 0.411], ["P", 0.3738, 0.1235, 0.4037], ["P", 0.1227, 0.8773, 0.4075], ["P", 0.3769, 0.6173, 0.4117], ["P", 0.614, 0.381, 0.4147], ["P", 0.8688, 0.1241, 0.4192], ["P", 0.6301, 0.8681, 0.4098], ["P", 0.8798, 0.6222, 0.4105], ["Ga", 0.9897, 0.241, 0.3659], ["Ga", 0.2456, 0.9988, 0.3616], ["Ga", 0.0011, 0.747, 0.3637], ["Ga", 0.2448, 0.4983, 0.3651], ["Ga", 0.503, 0.256, 0.3634], ["Ga", 0.7521, 0.0008, 0.3666], ["Ga", 0.5031, 0.7466, 0.3647], ["Ga", 0.7477, 0.4978, 0.3663], ["P", 0.125, 0.125, 0.3183], ["P", 0.375, 0.375, 0.3183], ["P", 0.125, 0.625, 0.3183], ["P", 0.375, 0.875, 0.3183], ["P", 0.625, 0.125, 0.3183], ["P", 0.875, 0.375, 0.3183], ["P", 0.625, 0.625, 0.3183], ["P", 0.875, 0.875, 0.3183], ["Ga", 0.0, 0.0, 0.2728], ["Ga", 0.25, 0.25, 0.2728], ["Ga", 0.0, 0.5, 0.2728], ["Ga", 0.25, 0.75, 0.2728], ["Ga", 0.5, 0.0, 0.2728], ["Ga", 0.75, 0.25, 0.2728], ["Ga", 0.5, 0.5, 0.2728], ["Ga", 0.75, 0.75, 0.2728], ["P", 0.125, 0.375, 0.2274], ["P", 0.375, 0.125, 0.2274], ["P", 0.125, 0.875, 0.2274], ["P", 0.375, 0.625, 0.2274], ["P", 0.625, 0.375, 0.2274], ["P", 0.875, 0.125, 0.2274], ["P", 0.625, 0.875, 0.2274], ["P", 0.875, 0.625, 0.2274], ["Ga", 0.0, 0.25, 0.1819], ["Ga", 0.25, 0.0, 0.1819], ["Ga", 0.0, 0.75, 0.1819], ["Ga", 0.25, 0.5, 0.1819], ["Ga", 0.5, 0.25, 0.1819], ["Ga", 0.75, 0.0, 0.1819], ["Ga", 0.5, 0.75, 0.1819], ["Ga", 0.75, 0.5, 0.1819], ["P", 0.125, 0.125, 0.1364], ["P", 0.375, 0.375, 0.1364], ["P", 0.125, 0.625, 0.1364], ["P", 0.375, 0.875, 0.1364], ["P", 0.625, 0.125, 0.1364], ["P", 0.875, 0.375, 0.1364], ["P", 0.625, 0.625, 0.1364], ["P", 0.875, 0.875, 0.1364], ["Ga", 0.0017, 0.9952, 0.0896], ["Ga", 0.2495, 0.2527, 0.0908], ["Ga", 0.0036, 0.4993, 0.0905], ["Ga", 0.2466, 0.7543, 0.089], ["Ga", 0.4981, 0.0027, 0.0908], ["Ga", 0.7529, 0.2453, 0.0898], ["Ga", 0.5024, 0.5004, 0.0916], ["Ga", 0.7474, 0.7541, 0.0897], ["P", 0.1259, 0.3727, 0.0439], ["P", 0.3742, 0.1301, 0.0434], ["P", 0.1208, 0.877, 0.038], ["P", 0.3815, 0.6302, 0.0475], ["P", 0.6279, 0.3768, 0.0461], ["P", 0.8745, 0.1121, 0.0444], ["P", 0.6232, 0.8838, 0.0447], ["P", 0.882, 0.6318, 0.0447], ["Ga", 0.9961, 0.2395, 0.9999], ["Ga", 0.2311, 0.0289, 0.9977], ["Ga", 0.0118, 0.726, 0.9915], ["Ga", 0.2497, 0.5136, 0.0052], ["Ga", 0.5118, 0.2428, 0.9995], ["Ga", 0.7356, 0.0088, 0.9943], ["Ga", 0.5057, 0.7522, 0.0012], ["Ga", 0.7815, 0.4835, 0.0053], ["Zr", 0.3986, 0.4119, 0.8969], ["Zr", 0.2457, 0.0671, 0.6571], ["O", 0.698, 0.7606, 0.7172], ["O", 0.0917, 0.4152, 0.6866], ["O", 0.0453, 0.6711, 0.8326], ["O", 0.0801, 0.4984, 0.5943], ["O", 0.4736, 0.7356, 0.7379], ["O", 0.4809, 0.6747, 0.6419], ["O", 0.4643, 0.1888, 0.8101], ["O", 0.552, 0.4508, 0.6645], ["Zr", 0.6357, 0.1399, 0.835], ["Zr", 0.1154, 0.3752, 0.8419], ["O", 0.4309, 0.9488, 0.7699], ["Zr", 0.7276, 0.2846, 0.9392], ["O", 0.877, 0.0927, 0.6946], ["O", 0.1084, 0.1824, 0.6375], ["Zr", 0.389, 0.8711, 0.8923], ["O", 0.6269, 0.6427, 0.9836], ["O", 0.5917, 0.1054, 0.4819], ["O", 0.9191, 0.5807, 0.7457], ["O", 0.8705, 0.4284, 0.5072], ["Si", 0.4492, 0.8206, 0.628], ["O", 0.6921, 0.2866, 0.785], ["O", 0.4504, 0.7412, 0.8524], ["O", 0.2274, 0.0033, 0.7333], ["O", 0.0208, 0.686, 0.6537], ["O", 0.0651, 0.1967, 0.7293], ["Zr", 0.4567, 0.5091, 0.5996], ["O", 0.8165, 0.3401, 0.7092], ["O", 0.3701, 0.4167, 0.7373], ["O", 0.6535, 0.0801, 0.5791], ["Zr", 0.7093, 0.0043, 0.6365], ["O", 0.0332, 0.9989, 0.8946], ["O", 0.6594, 0.7916, 0.8128], ["O", 0.2899, 0.6056, 0.5928], ["O", 0.1995, 0.7945, 0.7864], ["O", 0.2987, 0.006, 0.9411], ["Zr", 0.2011, 0.3383, 0.7374], ["O", 0.7435, 0.4877, 0.9403], ["O", 0.2124, 0.7841, 0.8902], ["O", 0.7083, 0.6965, 0.8974], ["O", 0.3603, 0.3474, 0.4831], ["Zr", 0.8163, 0.4404, 0.776], ["O", 0.6934, 0.045, 0.78], ["O", 0.6592, 0.3039, 0.5157], ["O", 0.2689, 0.2739, 0.8867], ["O", 0.5348, 0.2401, 0.722], ["Zr", 0.1763, 0.5499, 0.6511], ["O", 0.7583, 0.9238, 0.9426], ["O", 0.4951, 0.5208, 0.526], ["Zr", 0.9909, 0.3769, 0.5577], ["O", 0.6733, 0.2163, 0.6542], ["O", 0.1755, 0.0021, 0.5861], ["O", 0.2147, 0.66, 0.7105], ["Zr", 0.979, 0.2513, 0.6736], ["O", 0.2978, 0.494, 0.9461], ["O", 0.8718, 0.1641, 0.9334], ["O", 0.8783, 0.8633, 0.4826], ["O", 0.8733, 0.35, 0.9837], ["Zr", 0.0082, 0.8633, 0.6184], ["Zr", 0.4455, 0.2771, 0.6622], ["Si", 0.6452, 0.6, 0.9333], ["O", 0.9765, 0.698, 0.9313], ["O", 0.5064, 0.3203, 0.9445], ["Si", 0.9304, 0.11, 0.8877], ["O", 0.672, 0.5056, 0.5902], ["O", 0.9412, 0.0156, 0.5825], ["O", 0.5826, 0.881, 0.6274], ["Zr", 0.5826, 0.6167, 0.7017], ["O", 0.5664, 0.9885, 0.8699], ["O", 0.0963, 0.9411, 0.6702], ["Zr", 0.3101, 0.081, 0.7924], ["O", 0.8887, 0.3408, 0.6137], ["O", 0.3262, 0.4296, 0.644], ["O", 0.8396, 0.8578, 0.6461], ["O", 0.1482, 0.6314, 0.981], ["O", 0.059, 0.2139, 0.5461], ["O", 0.3535, 0.8781, 0.6655], ["O", 0.8142, 0.0593, 0.8587], ["Zr", 0.0276, 0.9994, 0.7331], ["Zr", 0.5047, 0.362, 0.7752], ["O", 0.3805, 0.8996, 0.4711], ["O", 0.9756, 0.814, 0.7382], ["Zr", 0.3107, 0.8217, 0.7319], ["Zr", 0.7304, 0.8884, 0.88], ["Zr", 0.2934, 0.9303, 0.534], ["O", 0.0912, 0.4982, 0.507], ["O", 0.1485, 0.4772, 0.7816], ["Zr", 0.8714, 0.71, 0.6941], ["O", 0.4538, 0.8042, 0.9469], ["O", 0.0985, 0.0054, 0.5081], ["Zr", 0.1608, 0.6314, 0.5463], ["O", 0.7676, 0.5471, 0.8324], ["O", 0.0323, 0.2141, 0.8724], ["O", 0.2697, 0.006, 0.8524], ["O", 0.0227, 0.4911, 0.8887], ["O", 0.4787, 0.4523, 0.8338], ["O", 0.6454, 0.1486, 0.9777], ["O", 0.249, 0.503, 0.8645], ["Zr", 0.5339, 0.1778, 0.549], ["O", 0.492, 0.3255, 0.5913], ["O", 0.1243, 0.1515, 0.9706], ["O", 0.6847, 0.2715, 0.8773], ["Zr", 0.0814, 0.863, 0.8432], ["Zr", 0.6863, 0.4928, 0.5252], ["Zr", 0.6073, 0.8858, 0.757], ["Zr", 0.8955, 0.6309, 0.8735], ["Zr", 0.708, 0.172, 0.7246], ["O", 0.6406, 0.0054, 0.7001], ["Zr", 0.0897, 0.6471, 0.7653], ["O", 0.4026, 0.1221, 0.6285], ["O", 0.6127, 0.5228, 0.7621], ["O", 0.8939, 0.8193, 0.857], ["Zr", 0.1634, 0.609, 0.9109], ["O", 0.533, 0.5554, 0.9033], ["O", 0.2358, 0.75, 0.504], ["Si", 0.0612, 0.068, 0.5572], ["O", 0.0578, 0.7616, 0.567], ["O", 0.9495, 0.3718, 0.8079], ["O", 0.0562, 0.9982, 0.799], ["O", 0.3837, 0.0828, 0.5307], ["Zr", 0.7292, 0.3982, 0.6452], ["O", 0.7078, 0.6471, 0.4949], ["O", 0.756, 0.5661, 0.6757], ["O", 0.2975, 0.2111, 0.698], ["Zr", 0.1892, 0.1191, 0.9047], ["O", 0.3843, 0.8374, 0.5799], ["O", 0.2189, 0.2463, 0.797], ["Zr", 0.5807, 0.624, 0.8349]]}, "definitions": "The barrier for holes is the channel's valence edge less the insulator's, and that for electrons is the insulator's conduction edge less the channel's. By our own rule, the glass's valence edge passes over one filled level for every 20 anions, which in oxides usually puts it 0.2 to 0.7 eV under the highest, and with nitrogen can put it further. Its conduction edge passes over up to as many empty levels that are spread over fewer than ten atoms.", "run_times": ["r²SCAN and HSE06 on the channel's crystal in our DFT code (8 atoms): 15 s on 16 vCPUs (AMD EPYC).", "melt, quench and vibrations of the glass with PET-MAD, 6 runs (99 atoms): 1,009 to 1,249 s each on 4 vCPUs (Intel Xeon).", "r²SCAN relaxation of the glass in our DFT code, 6 runs (99 atoms): 98 to 351 s each on 16 vCPUs (AMD EPYC, Intel Xeon).", "levels of the glass in our DFT code, once with HSE06 and twice with dielectric-dependent PBE0, 6 runs (99 atoms): 183 to 368 s each on 16 vCPUs (AMD EPYC).", "melt and quench of the insulator on the channel with PET-MAD, 10 runs (217 atoms): 1,034 to 1,223 s each on 16 vCPUs (AMD EPYC, Intel Xeon).", "r²SCAN relaxation of the stack in our DFT code, 10 runs (217 atoms): 123 to 203 s each on 16 vCPUs (AMD EPYC)."]}